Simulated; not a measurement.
{"film": "amorphous TiO₂", "guest": "Rh", "charge": "+1", "method": "Plane-wave PAW DFT in our DFT code, at Γ, in fixed periodic cells with one added atom of the guest. Many starts were proposed by a learned potential, and r²SCAN found every structure here, with a cutoff of 330 eV, coarse grids and a held total spin. Energies are single points at those structures, with a free spin and the program's search for lower electronic states, in r²SCAN, r²SCAN+rVV10 and PBEsol at 570 eV, and in HSE06 and DD-PBE0 at 510 eV. (The cutoffs are smooth, and the program's warnings quote their upper ends, 10% higher.) Another method may prefer another site, spin or path than r²SCAN's. DD-PBE0 is PBE0 with 1/ε∞ of exact exchange, here 0.18. A full shell with a wide gap was tested for a magnetic state only in r²SCAN. There is no spin–orbit coupling, and no thermal or zero-point term. A cell's highest filled and lowest empty Kohn–Sham levels are given where they lie at the guest, shifted for its images, which can put them outside the gap.", "cells": "The film is modelled by 6 periodic cells, with no surface, which were chosen from 8 for a low energy and a wide gap. First the learned potential PET-MAD-S 1.6 quenched them from the melt at a median rate of about 50 K/ps, with springs to keep hot anions from pairing. r²SCAN, in an earlier build of our DFT code, then aged each by keeping whichever of over 100 local disturbances lowered it, and r²SCAN+rVV10 relaxed it to zero stress. This record uses 3 of them.", "check_against_measurements": "This film and charge haven't been checked. In the method's main check, which it missed, singly charged ions' barriers in SiO₂ and As₂Se₃ were about a quarter too low. Six looser comparisons were from 56% too low to 31% too high, and four disputed or doubtful measurements were missed by factors of 2 to 9.", "known_errors": "Cells' barriers scatter by a median 21% of their mean. A missed chain leaves a barrier too high, and a missed site too low. Searched twice as hard from another seed, 11 barriers under 2.8 eV moved by a mean of 7% (37% at worst). Higher ones are usually too high: 11 moved by a mean of 12% (39% at worst), mostly downwards. The RPA, at r²SCAN's structures, differed from 113 full shells' barriers by a mean of 4%, and VASP's r²SCAN from 14 barriers by 1%. In cells four times as large, 9 barriers at charge +1 moved by a mean of 1.4%, and 3 other saddles weren't found again. Real films have rarer and deeper traps, and other defects, than a few small cells do.", "film_alone": {"atoms_in_a_cell": {"O": 72, "Ti": 36}, "density_g_per_cm3": 3.83, "r²SCAN_permittivity_at_Γ_as_a_median_of_three_cells": {"static": 33.0, "optical": 5.44}, "gap_at_Γ_eV": {"r²SCAN": 3.01, "r²SCAN+rVV10": 3.01, "PBEsol": 2.63, "HSE06": 4.2, "DD-PBE0": 4.3}}, "definitions": "A cell's barrier is the highest top on the lowest chain of hops found that takes the guest from its lowest site to a site at least 10 Å away, and counts from the lowest site. The search, in r²SCAN, pulled the guest from the low sites in many directions, ran elastic bands between some of them, converged the saddles that mattered, and relaxed to both sides of each. The other methods were run only at the first site and r²SCAN's one or two highest tops, so they can miss their own highest. It's that atom's own barrier, with no field and no other defect. The charge is the whole cell's, and the barrier has no correction for its images. The film's strain energy is that of its atoms as they stand, with the guest taken away, over the untouched film. Its lasting change compares the last site with the first, each emptied and relaxed. Two of the film's atoms count as bonded up to 0.33 Å over their covalent radii's sum, unless both are Si, Ge, B or P and they share two or more N, O or C neighbours. A bond is listed as broken or made only if their distance also changes by over 0.5 Å, and a metal's contacts with metals, Si or Ge aren't listed.", "this_charge's_mean_energy_over_the_stablest_at_mid-gap_eV": {"r²SCAN": 1.07, "HSE06": 1.27}, "mean_barrier_eV": {"r²SCAN": 2.19, "r²SCAN+rVV10": 2.21, "PBEsol": 2.05, "HSE06": 2.2, "DD-PBE0": 2.17}, "methods_spread_percent_of_r²SCAN's": 7, "methods_agree_on_the_cells'_order": true, "rates": {"about": "log₁₀ of the rate a second of such a move, from each method's mean barrier, with an assumed prefactor of 10¹³ a second, no field, and the film and the charge unchanged. An error of 0.2 eV is 1.5 powers of ten at 400 °C.", "100 °C": {"r²SCAN": -16.6, "r²SCAN+rVV10": -16.8, "PBEsol": -14.7, "HSE06": -16.7, "DD-PBE0": -16.3, "r²SCAN's_slowest_and_fastest_cells": [-21.4, -11.7]}, "400 °C": {"r²SCAN": -3.4, "r²SCAN+rVV10": -3.5, "PBEsol": -2.3, "HSE06": -3.5, "DD-PBE0": -3.2, "r²SCAN's_slowest_and_fastest_cells": [-6.1, -0.7]}}, "by_cell": {"cell 1": {"search": "7 paths that a learned potential proposed, 341 pulls and 20 bands met 201 sites and 36 converged saddles, in 12,075 force calls, of which the last 3,803 gained little or nothing.", "barrier_eV": {"r²SCAN": 2.55, "r²SCAN+rVV10": 2.58, "PBEsol": 2.21, "HSE06": 2.44, "DD-PBE0": 2.44}, "r²SCAN": {"lowest_site": {"film's_bonds_changed": "none", "neighbours_Å": "O 1.97, O 1.99, O 2.00, O 2.04, Ti 2.52", "guest's_Bader_charge_e": 0.67, "cell's_moment_μB": 0, "highest_filled_level": {"over_the_film's_valence_edge_eV": 1.48, "share_on_the_guest": 0.73}, "film's_strain_energy_eV": 0.89, "atoms_within_3.6_Å_of_the_guest_xyz": "O 1.12 -0.80 -1.42; O -0.16 -1.96 0.30; O -1.37 0.64 1.31; O 0.16 1.97 -0.49; Ti -1.76 -1.23 1.32; Ti -1.23 1.80 -1.73; Ti 2.92 -0.47 -0.81; Ti -1.27 2.48 1.36; O 2.82 1.25 -0.36; Ti 0.17 -2.63 -1.67; Ti 1.24 -2.42 1.59; O -0.64 0.40 -3.14; O -1.65 -1.79 -2.18; O -3.10 -1.18 0.11; O 2.76 -1.87 0.48; O 0.52 2.61 2.10; O -0.14 -1.84 2.85; O -2.73 0.72 -1.91; Ti 1.94 2.64 -1.13; O -2.20 2.71 -0.33; Ti 1.19 -0.13 -3.40"}, "highest_top": {"distance_from_the_lowest_site_Å": 6.0, "film's_bonds_changed_since_then": {"broken": {"Ti–O": 6}, "made": {"Ti–O": 5}}, "neighbours_Å": "O 1.94, O 2.00, O 2.17, O 2.25, O 2.42, Ti 2.46", "guest's_Bader_charge_e": 0.75, "cell's_moment_μB": 0, "highest_filled_level": {"over_the_film's_valence_edge_eV": 1.77, "share_on_the_guest": 0.69}, "film's_strain_energy_eV": 2.27, "atoms_within_3.6_Å_of_the_guest_xyz": "O -1.43 -1.30 -0.10; O 1.81 0.83 0.20; O 0.14 -0.77 2.03; O -1.14 1.41 -1.34; O 0.54 -1.55 -1.78; Ti -0.31 0.11 -2.43; Ti -1.83 -0.71 1.66; Ti 1.78 -0.05 1.93; O -1.75 1.21 1.94; Ti -0.97 -2.64 -1.37; O 1.72 0.68 -2.55; O 1.30 1.81 2.28; O -1.73 -1.04 -2.71; O 0.06 3.37 0.36; O 2.60 -1.78 1.39; Ti 1.97 2.89 0.57; Ti 3.24 0.74 -1.27; Ti -1.47 2.89 1.55"}, "hops": [{"top_eV": 1.6, "top_is": "the highest point of a pull or a band, as no saddle converged", "neighbours_at_the_top_Å": "O 1.95, O 2.34, O 2.54, O 2.60, Ti 3.13", "next_site_eV": 0.39, "neighbours_there_Å": "O 1.96, O 2.03, O 2.08, O 2.24", "guest_moves_Å": 3.4, "film's_largest_move_Å": 0.4}, {"top_eV": 1.53, "neighbours_at_the_top_Å": "O 1.95, O 2.01, O 2.41, O 2.47, O 2.58", "next_site_eV": 1.03, "neighbours_there_Å": "O 2.02, O 2.05, O 2.10, O 2.23", "guest_moves_Å": 2.1, "film's_largest_move_Å": 0.3, "lesser_sites_passed": 1}, {"top_eV": 2.55, "neighbours_at_the_top_Å": "O 1.94, O 2.00, O 2.17, O 2.25, O 2.42, Ti 2.46", "next_site_eV": 0.99, "neighbours_there_Å": "O 1.94, O 2.05, O 2.07, O 2.08, Ti 2.50, O 2.52, Ti 2.82", "guest_moves_Å": 3.1, "film's_largest_move_Å": 0.6, "lesser_sites_passed": 5}, {"top_eV": 1.97, "neighbours_at_the_top_Å": "O 1.98, O 2.05, O 2.07, O 2.30, O 2.40, Ti 2.51", "next_site_eV": 1.32, "neighbours_there_Å": "O 2.03, O 2.04, O 2.07, O 2.12, Ti 2.43, O 2.60", "guest_moves_Å": 2.5, "film's_largest_move_Å": 0.9, "lesser_sites_passed": 3}, {"top_eV": 2.1, "neighbours_at_the_top_Å": "O 2.00, O 2.02, O 2.37, O 2.43, O 2.53, Ti 2.57", "next_site_eV": 0.76, "neighbours_there_Å": "O 2.00, O 2.04, O 2.08, O 2.21, Ti 2.44, O 2.48", "guest_moves_Å": 2.4, "film's_largest_move_Å": 0.7, "lesser_sites_passed": 2}, {"top_eV": 1.76, "neighbours_at_the_top_Å": "O 1.98, O 2.07, O 2.09, O 2.19, O 2.32, Ti 2.61", "next_site_eV": 0.48, "neighbours_there_Å": "O 1.97, O 1.99, O 2.07, O 2.08, Ti 2.52, O 2.62", "guest_moves_Å": 1.9, "film's_largest_move_Å": 0.4}], "film's_bonds_changed_at_the_end": {"made": {"Ti–O": 1}}, "lasting_change_in_the_film_eV": 0.0}}, "cell 2": {"search": "461 pulls and 28 bands met 123 sites and 27 converged saddles, in 10,449 force calls, of which the last 3,914 gained little or nothing.", "barrier_eV": {"r²SCAN": 1.83, "r²SCAN+rVV10": 1.83, "PBEsol": 1.85, "HSE06": 1.88, "DD-PBE0": 1.86}, "r²SCAN": {"lowest_site": {"film's_bonds_changed": "none", "neighbours_Å": "O 1.95, O 2.02, O 2.04, O 2.04", "guest's_Bader_charge_e": 0.69, "cell's_moment_μB": 0, "highest_filled_level": {"over_the_film's_valence_edge_eV": 1.16, "share_on_the_guest": 0.67}, "film's_strain_energy_eV": 1.11, "atoms_within_3.6_Å_of_the_guest_xyz": "O -0.04 -1.82 0.71; O -0.14 1.98 -0.40; O 2.03 -0.09 -0.24; O -2.03 -0.22 0.08; Ti 1.75 1.94 -0.60; Ti -1.73 -2.18 -0.19; Ti -2.19 1.31 1.14; Ti 0.31 -1.21 2.51; O -1.40 -0.02 2.63; O 1.54 1.08 -2.36; O 1.79 2.31 1.35; O 0.89 0.58 3.19; Ti 2.53 -0.56 -2.15; O 2.19 -1.11 2.37; O -1.72 -2.41 -1.92; Ti -1.29 2.90 -1.61"}, "highest_top": {"distance_from_the_lowest_site_Å": 3.6, "film's_bonds_changed_since_then": {"broken": {"Ti–O": 1}, "made": {"Ti–O": 1}}, "neighbours_Å": "O 1.92, O 1.98, O 1.98, O 2.51", "guest's_Bader_charge_e": 0.73, "cell's_moment_μB": 0.0, "guest's_Hirshfeld_moment_μB": 0.03, "highest_filled_level": {"over_the_film's_valence_edge_eV": 1.42, "share_on_the_guest": 0.57}, "lowest_empty_level": {"over_the_film's_valence_edge_eV": 2.66, "share_on_the_guest": 0.44}, "film's_strain_energy_eV": 1.75, "atoms_within_3.6_Å_of_the_guest_xyz": "O 0.69 -1.52 -0.95; O 1.81 0.61 -0.52; O -1.78 0.82 0.29; O 1.40 -1.60 1.33; Ti -1.89 0.75 -1.63; Ti 1.11 0.84 -2.32; O -0.28 2.17 -1.64; Ti -1.62 0.96 2.10; O -0.72 -0.25 -2.78; O -1.10 -0.87 2.69; O -1.82 -2.34 -1.28; O 0.03 1.44 2.90; Ti -0.35 -2.28 -2.33; Ti 1.34 -3.07 0.01; Ti 0.72 -1.25 3.08; Ti 3.17 -0.89 1.00; Ti 2.58 2.38 -0.12"}, "hops": [{"top_eV": 1.44, "neighbours_at_the_top_Å": "O 1.98, O 2.04, O 2.05, O 2.25", "next_site_eV": 0.78, "neighbours_there_Å": "O 2.00, O 2.02, O 2.15, O 2.17, Ti 2.57", "guest_moves_Å": 1.6, "film's_largest_move_Å": 0.6, "lesser_sites_passed": 2}, {"top_eV": 1.56, "neighbours_at_the_top_Å": "O 2.02, O 2.08, O 2.12, O 2.29, Ti 2.42", "next_site_eV": 0.94, "neighbours_there_Å": "O 1.99, O 2.00, O 2.01, O 2.01, Ti 2.55", "guest_moves_Å": 2.9, "film's_largest_move_Å": 0.9, "lesser_sites_passed": 4}, {"top_eV": 1.83, "neighbours_at_the_top_Å": "O 1.92, O 1.98, O 1.98, O 2.51", "next_site_eV": 0.4, "neighbours_there_Å": "O 1.99, O 2.07, O 2.08, O 2.14, O 2.67", "guest_moves_Å": 2.7, "film's_largest_move_Å": 1.0, "lesser_sites_passed": 2}, {"top_eV": 1.46, "neighbours_at_the_top_Å": "O 1.98, O 1.99, O 2.34, O 2.44, O 2.45, Ti 2.53, O 2.68", "next_site_eV": 0.5, "neighbours_there_Å": "O 1.99, O 2.07, O 2.09, O 2.13", "guest_moves_Å": 3.0, "film's_largest_move_Å": 0.8, "lesser_sites_passed": 3}, {"top_eV": 1.18, "top_is": "the highest point of a pull or a band, as no saddle converged", "neighbours_at_the_top_Å": "O 2.02, O 2.07, O 2.12, O 2.19, Ti 2.57", "next_site_eV": 0.57, "neighbours_there_Å": "O 1.96, O 2.00, O 2.13, O 2.16, Ti 2.53", "guest_moves_Å": 1.9, "film's_largest_move_Å": 0.8, "lesser_sites_passed": 3}, {"top_eV": 1.82, "top_is": "a site with next to no barrier beside it", "neighbours_at_the_top_Å": "O 1.95, O 2.03, O 2.04, O 2.14, Ti 2.54, O 2.62", "next_site_eV": 0.87, "neighbours_there_Å": "O 1.94, O 1.97, O 2.03, O 2.14, Ti 2.54", "guest_moves_Å": 1.7, "film's_largest_move_Å": 0.6, "lesser_sites_passed": 2}], "film's_bonds_changed_at_the_end": "none", "lasting_change_in_the_film_eV": 0.0}}, "cell 3": {"search": "8 paths that a learned potential proposed, 327 pulls and 20 bands met 215 sites and 54 converged saddles, in 13,573 force calls, of which the last 4,119 gained little or nothing.", "barrier_eV": {"r²SCAN": 2.2, "r²SCAN+rVV10": 2.21, "PBEsol": 2.09, "HSE06": 2.27, "DD-PBE0": 2.21}, "r²SCAN": {"lowest_site": {"film's_bonds_changed": "none", "neighbours_Å": "O 1.98, O 1.99, O 2.02, O 2.05, Ti 2.48", "guest's_Bader_charge_e": 0.72, "cell's_moment_μB": 0, "highest_filled_level": {"over_the_film's_valence_edge_eV": 1.33, "share_on_the_guest": 0.69}, "film's_strain_energy_eV": 1.12, "atoms_within_3.6_Å_of_the_guest_xyz": "O -1.46 -1.26 0.43; O -0.11 -0.20 -1.98; O 1.60 1.09 -0.56; O -0.08 0.73 1.92; Ti 0.21 1.77 -1.73; Ti -1.19 -0.75 2.28; Ti 2.77 -0.31 -0.08; O -1.52 2.14 -1.39; O 2.44 -0.18 1.78; O 2.05 -1.61 -1.62; O 0.51 -1.80 2.60; Ti 0.17 -1.86 -2.62; Ti 1.39 1.76 2.48; Ti -2.90 -1.54 -0.82; O -3.34 0.42 -0.41; O -1.55 -2.40 -2.07; O -2.85 0.14 2.14"}, "highest_top": {"distance_from_the_lowest_site_Å": 6.4, "film's_bonds_changed_since_then": {"broken": {"Ti–O": 1}, "made": {"Ti–O": 1}}, "neighbours_Å": "O 1.93, O 1.97, O 2.00, O 2.46", "guest's_Bader_charge_e": 0.72, "cell's_moment_μB": 0.0, "guest's_Hirshfeld_moment_μB": 0.01, "highest_filled_level": {"over_the_film's_valence_edge_eV": 1.45, "share_on_the_guest": 0.59}, "lowest_empty_level": {"over_the_film's_valence_edge_eV": 2.52, "share_on_the_guest": 0.48}, "film's_strain_energy_eV": 1.63, "atoms_within_3.6_Å_of_the_guest_xyz": "O 1.78 -0.18 -0.73; O -0.82 0.22 1.78; O -1.73 0.14 -1.00; O 0.97 2.21 0.49; Ti -2.51 -0.01 0.84; Ti -1.36 -1.84 -1.43; O 1.14 -1.97 1.70; O -2.18 -1.86 0.34; Ti 1.94 -2.04 -0.64; Ti 2.65 1.35 0.00; Ti -0.65 2.26 1.84; O -2.18 2.09 0.90; O 0.33 -3.07 -0.79; O -0.15 -1.76 -2.84; O -1.12 2.80 -1.48; Ti -1.91 1.50 -2.45; O -0.67 0.75 -3.45"}, "hops": [{"top_eV": 1.72, "neighbours_at_the_top_Å": "O 1.98, O 2.06, O 2.06, O 2.11", "next_site_eV": 0.91, "neighbours_there_Å": "O 2.02, O 2.02, O 2.06, O 2.07, Ti 2.46", "guest_moves_Å": 2.5, "film's_largest_move_Å": 0.4, "lesser_sites_passed": 2}, {"top_eV": 2.16, "neighbours_at_the_top_Å": "O 1.99, O 2.05, O 2.14, Ti 2.49, O 2.52, O 2.52, O 2.55", "next_site_eV": 1.09, "neighbours_there_Å": "O 1.95, O 2.00, O 2.07, O 2.18", "guest_moves_Å": 5.1, "film's_largest_move_Å": 0.9, "lesser_sites_passed": 9}, {"top_eV": 2.2, "neighbours_at_the_top_Å": "O 1.93, O 1.97, O 2.00, O 2.46", "next_site_eV": 0.18, "neighbours_there_Å": "O 2.00, O 2.01, O 2.03, O 2.07, O 2.56", "guest_moves_Å": 3.7, "film's_largest_move_Å": 0.5, "lesser_sites_passed": 2}, {"top_eV": 1.81, "neighbours_at_the_top_Å": "O 1.99, O 2.06, O 2.07, O 2.15, O 2.56, Ti 2.57, O 2.66", "next_site_eV": 0.55, "neighbours_there_Å": "O 1.99, O 2.03, O 2.04, O 2.08, Ti 2.56", "guest_moves_Å": 1.6, "film's_largest_move_Å": 0.4}, {"top_eV": 1.43, "neighbours_at_the_top_Å": "O 1.99, O 2.01, O 2.04, O 2.29, O 2.43", "next_site_eV": 0.65, "neighbours_there_Å": "O 2.01, O 2.02, O 2.03, O 2.09, Ti 2.42", "guest_moves_Å": 1.2, "film's_largest_move_Å": 0.7}, {"top_eV": 1.46, "neighbours_at_the_top_Å": "O 1.95, O 2.01, O 2.09, O 2.47", "next_site_eV": 0.87, "neighbours_there_Å": "O 1.95, O 1.96, O 1.98, O 2.08, Ti 2.67", "guest_moves_Å": 2.2, "film's_largest_move_Å": 0.8, "lesser_sites_passed": 3}], "film's_bonds_changed_at_the_end": {"broken": {"Ti–O": 1}, "made": {"Ti–O": 1}}, "lasting_change_in_the_film_eV": 0.19}}}, "doubts": ["Some of these results are doubtful; see the notes after them."], "notes_on_the_results": {"doubts": ["At the highest top in cell 2, the program questions the state or energy in DD-PBE0 (started_without_orbitals)."]}, "run_times": ["further relaxations at one charge, in r²SCAN at the searches' cutoff, in our DFT code, 3 runs (109 atoms): 83 to 98 s each on one H100.", "a stretch of the search for hops, in r²SCAN at the searches' cutoff, in our DFT code, 6 runs (109 atoms): 429 to 1,340 s each on one H100.", "searches for saddles and their ends with a learned potential, and not DFT, 4 runs (109 atoms): 623 to 759 s each on one shared H100.", "saddles from proposed paths, in r²SCAN at the searches' cutoff, in our DFT code, 2 runs (109 atoms): 124 to 241 s each on one H100.", "bands that could complete a lower chain, in r²SCAN at the searches' cutoff, in our DFT code, 3 runs (109 atoms): 47 to 64 s each on one H100.", "single points in r²SCAN, with the search for lower states, in our DFT code, 10 runs (108 to 109 atoms): 140 to 2,809 s each on 8 vCPUs (AMD EPYC, AMD EPYC 9755, Intel Xeon).", "single points in r²SCAN, then r²SCAN+rVV10, then PBEsol, with the search for lower states, in our DFT code, 8 runs (109 atoms): 221 to 1,319 s each on 8 vCPUs (AMD EPYC 9755, Intel Xeon).", "single points in HSE06, then DD-PBE0, with the search for lower states, in our DFT code, 8 runs (109 atoms): 35 to 92 s each on one H100.", "relaxations of the film with the guest taken out, in r²SCAN at the searches' cutoff, in our DFT code, 3 runs (108 atoms): 185 to 626 s each on 4 vCPUs (AMD EPYC 9755, Intel Xeon)."]}